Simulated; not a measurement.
{"material": "amorphous Mg₀.₇Y₀.₃O₀.₈₄N₀.₂₁ on 4H-SiC", "family": "amorphous insulators on GaN and silicon carbide", "design": {"channel": "4H-SiC", "host": "Mg", "guest": "Y", "share": 0.3, "nitrogen": 0.2}, "what": "one periodic stack of amorphous Mg₀.₇Y₀.₃O₀.₈₄N₀.₂₁ and 4H-SiC(0001), with two interfaces", "formula": "Mg40Y17C120H24N15O55Si120", "method": "Quenched from the melt with the learned potential PET-MAD, and partly relaxed in r²SCAN with the channel's inner planes held. The barriers use this stack's line-up, HSE06 edges for the channel, and dielectric-dependent PBE0 edges for the vibrating glass. The channel is two mirrored halves, whose backs are capped with hydrogen and face each other across a gap.", "check_against_measurements": {"summary": "Barriers for holes were compared with 18 photoemission values from three groups, mostly of simple oxides on GaN. A change of insulator within one group's values was 0.63 eV off, against 1.03 eV for predicting no change, but among the metal oxides alone it was hardly better than predicting no change. Barriers for electrons failed the same check (1.6 eV off, no better than no change), and oxynitrides, the interface's own dipole and the other properties are unchecked.", "properties": {"barrier for holes": {"bar": "missed, with an error in a change of 0.63 eV, where 0.5 was allowed and predicting no change gives 1.03", "least_change_taken_as_resolved": "0.65 eV"}}, "failed": {"barrier for electrons": "an error in a change of 1.63 eV, against a bar of 0.50 and 1.60 for predicting no change"}}, "known_limit": "Against 12 measured cases on GaN and SiC, ten of this method's conduction edges were within about 0.8 eV, as often high as low. MgO's was about 3 eV too low, and that of an oxide of Al and Ti 1.5 eV too high. So a change in the barrier for electrons between insulators was no better than predicting none.", "caveats": ["By our own rule, a cell is partly crystallised if its cations' strongest Bragg peak is over half a perfect crystal's. Glassy ones have 0.15 to 0.4 of it, and some lie between.", "The hybrid's gaps of these glasses can miss those of real films by about 2 eV either way. Silica's is 9.9 eV against a measured 8.9 (Afanas'ev and Stesmans, 2000), and MgO's barriers on GaN are 2.3 eV for holes and 0.1 for electrons, against a measured 1.2 and 2.8 (Supardan and colleagues, 2019)."], "why_null": "On GaN, this method put the conduction edge about 3 eV too low for MgO, and 1.5 eV too high for an oxide of Al and Ti, so it gives no barrier for electrons for insulators like those.", "quench_ps": 13.8, "partly_crystallised": false, "strongest_bragg_peak_of_the_cations": 0.409, "barriers_ev": {"electrons": null, "holes": 1.677}, "r2scan_gap_at_one_k_point_ev": 1.356, "largest_force_left_ev_angstrom": 0.148, "structure_from_learned_potential": {"lattice_angstrom": [[9.228, 5.328, 0.0], [-9.228, 5.328, 0.0], [0.0, 0.0, 46.812]], "sites_fractional": [["Si", 0.0006, 0.5045, 0.5869], ["Si", 0.1713, 0.836, 0.5856], ["Si", 0.0019, 0.002, 0.5875], ["Si", 0.1649, 0.3355, 0.5862], ["Si", 0.3312, 0.6674, 0.5862], ["Si", 0.3328, 0.173, 0.5865], ["Si", 0.5, 0.5058, 0.5869], ["Si", 0.6705, 0.8369, 0.5843], ["Si", 0.5008, 0.0065, 0.5856], ["Si", 0.6685, 0.3389, 0.5846], ["Si", 0.8329, 0.6682, 0.5841], ["Si", 0.835, 0.1726, 0.5847], ["C", 0.1684, 0.6687, 0.5718], ["C", 0.3358, 0.007, 0.5723], ["C", 0.1663, 0.1697, 0.5729], ["C", 0.3317, 0.5019, 0.5727], ["C", 0.5001, 0.8365, 0.5733], ["C", 0.4997, 0.3373, 0.5726], ["C", 0.6667, 0.6696, 0.5714], ["C", 0.836, 0.0045, 0.5722], ["C", 0.6672, 0.1703, 0.5719], ["C", 0.8343, 0.5029, 0.5714], ["C", 0.0018, 0.836, 0.5723], ["C", 0.0013, 0.3372, 0.5721], ["Si", 0.1668, 0.6665, 0.5319], ["Si", 0.3338, 0.0016, 0.5319], ["Si", 0.1665, 0.167, 0.5322], ["Si", 0.3326, 0.5001, 0.5321], ["Si", 0.4994, 0.8336, 0.532], ["Si", 0.4995, 0.3339, 0.532], ["Si", 0.6665, 0.6668, 0.5315], ["Si", 0.8343, 0.0008, 0.5318], ["Si", 0.6665, 0.1671, 0.5315], ["Si", 0.8338, 0.5006, 0.5315], ["Si", 0.0004, 0.834, 0.532], ["Si", 0.0006, 0.3342, 0.5319], ["C", 0.1667, 0.5, 0.5183], ["C", 0.3333, 0.8333, 0.5183], ["C", 0.1667, 1.0, 0.5183], ["C", 0.3333, 0.3333, 0.5183], ["C", 0.5, 0.6667, 0.5183], ["C", 0.5, 0.1667, 0.5183], ["C", 0.6667, 0.5, 0.5183], ["C", 0.8333, 0.8333, 0.5183], ["C", 0.6667, 1.0, 0.5183], ["C", 0.8333, 0.3333, 0.5183], ["C", 0.0, 0.6667, 0.5183], ["C", 0.0, 0.1667, 0.5183], ["Si", 0.1667, 0.5, 0.4778], ["Si", 0.3333, 0.8333, 0.4778], ["Si", 0.1667, 1.0, 0.4778], ["Si", 0.3333, 0.3333, 0.4778], ["Si", 0.5, 0.6667, 0.4778], ["Si", 0.5, 0.1667, 0.4778], ["Si", 0.6667, 0.5, 0.4778], ["Si", 0.8333, 0.8333, 0.4778], ["Si", 0.6667, 1.0, 0.4778], ["Si", 0.8333, 0.3333, 0.4778], ["Si", 0.0, 0.6667, 0.4778], ["Si", 0.0, 0.1667, 0.4778], ["C", 0.1667, 0.6667, 0.4644], ["C", 0.3333, 0.0, 0.4644], ["C", 0.1667, 0.1667, 0.4644], ["C", 0.3333, 0.5, 0.4644], ["C", 0.5, 0.8333, 0.4644], ["C", 0.5, 0.3333, 0.4644], ["C", 0.6667, 0.6667, 0.4644], ["C", 0.8333, 0.0, 0.4644], ["C", 0.6667, 0.1667, 0.4644], ["C", 0.8333, 0.5, 0.4644], ["C", 0.0, 0.8333, 0.4644], ["C", 0.0, 0.3333, 0.4644], ["Si", 0.1667, 0.6667, 0.424], ["Si", 0.3333, 0.0, 0.424], ["Si", 0.1667, 0.1667, 0.424], ["Si", 0.3333, 0.5, 0.424], ["Si", 0.5, 0.8333, 0.424], ["Si", 0.5, 0.3333, 0.424], ["Si", 0.6667, 0.6667, 0.424], ["Si", 0.8333, 0.0, 0.424], ["Si", 0.6667, 0.1667, 0.424], ["Si", 0.8333, 0.5, 0.424], ["Si", 0.0, 0.8333, 0.424], ["Si", 0.0, 0.3333, 0.424], ["C", 1.0, 0.5, 0.4107], ["C", 0.1667, 0.8333, 0.4107], ["C", 0.0, 0.0, 0.4107], ["C", 0.1667, 0.3333, 0.4107], ["C", 0.3333, 0.6667, 0.4107], ["C", 0.3333, 0.1667, 0.4107], ["C", 0.5, 0.5, 0.4107], ["C", 0.6667, 0.8333, 0.4107], ["C", 0.5, 1.0, 0.4107], ["C", 0.6667, 0.3333, 0.4107], ["C", 0.8333, 0.6667, 0.4107], ["C", 0.8333, 0.1667, 0.4107], ["Si", 1.0, 0.5, 0.3703], ["Si", 0.1667, 0.8333, 0.3703], ["Si", 0.0, 0.0, 0.3703], ["Si", 0.1667, 0.3333, 0.3703], ["Si", 0.3333, 0.6667, 0.3703], ["Si", 0.3333, 0.1667, 0.3703], ["Si", 0.5, 0.5, 0.3703], ["Si", 0.6667, 0.8333, 0.3703], ["Si", 0.5, 1.0, 0.3703], ["Si", 0.6667, 0.3333, 0.3703], ["Si", 0.8333, 0.6667, 0.3703], ["Si", 0.8333, 0.1667, 0.3703], ["C", 0.1667, 0.6667, 0.3568], ["C", 0.3333, 0.0, 0.3568], ["C", 0.1667, 0.1667, 0.3568], ["C", 0.3333, 0.5, 0.3568], ["C", 0.5, 0.8333, 0.3568], ["C", 0.5, 0.3333, 0.3568], ["C", 0.6667, 0.6667, 0.3568], ["C", 0.8333, 0.0, 0.3568], ["C", 0.6667, 0.1667, 0.3568], ["C", 0.8333, 0.5, 0.3568], ["C", 0.0, 0.8333, 0.3568], ["C", 0.0, 0.3333, 0.3568], ["H", 0.1667, 0.6667, 0.3339], ["H", 0.3333, 0.0, 0.3339], ["H", 0.1667, 0.1667, 0.3339], ["H", 0.3333, 0.5, 0.3339], ["H", 0.5, 0.8333, 0.3339], ["H", 0.5, 0.3333, 0.3339], ["H", 0.6667, 0.6667, 0.3339], ["H", 0.8333, 0.0, 0.3339], ["H", 0.6667, 0.1667, 0.3339], ["H", 0.8333, 0.5, 0.3339], ["H", 0.0, 0.8333, 0.3339], ["H", 0.0, 0.3333, 0.3339], ["Si", 0.9989, 0.4992, 0.9996], ["Si", 0.1659, 0.8295, 0.0014], ["Si", 0.9991, 0.9997, 0.0002], ["Si", 0.1605, 0.3277, 0.0005], ["Si", 0.3311, 0.6699, 0.0018], ["Si", 0.3318, 0.1658, 1.0], ["Si", 0.4979, 0.4999, 0.9997], ["Si", 0.6698, 0.8348, 0.9988], ["Si", 0.501, 0.0023, 0.0006], ["Si", 0.6642, 0.3357, 0.9986], ["Si", 0.8325, 0.6665, 0.0], ["Si", 0.8324, 0.1703, 0.9973], ["C", 0.1633, 0.6645, 0.0147], ["C", 0.3321, 0.9988, 0.0137], ["C", 0.1656, 0.1648, 0.0137], ["C", 0.3305, 0.4989, 0.0126], ["C", 0.5025, 0.8352, 0.0133], ["C", 0.4984, 0.3337, 0.0129], ["C", 0.6656, 0.6662, 0.0129], ["C", 0.8337, 0.0026, 0.0128], ["C", 0.6664, 0.1704, 0.0126], ["C", 0.8313, 0.4995, 0.0129], ["C", 0.9991, 0.8327, 0.0133], ["C", 0.9981, 0.3334, 0.0134], ["Si", 0.1657, 0.666, 0.0544], ["Si", 0.3332, 0.9999, 0.0539], ["Si", 0.1662, 0.1662, 0.0539], ["Si", 0.3327, 0.4995, 0.0536], ["Si", 0.5011, 0.8341, 0.0537], ["Si", 0.5001, 0.3334, 0.0536], ["Si", 0.6665, 0.6667, 0.0535], ["Si", 0.8333, 0.0008, 0.0532], ["Si", 0.6671, 0.1678, 0.0533], ["Si", 0.8327, 0.4995, 0.0535], ["Si", 0.9996, 0.8332, 0.0539], ["Si", 0.9993, 0.3331, 0.0535], ["C", 0.1667, 0.5, 0.0671], ["C", 0.3333, 0.8333, 0.0671], ["C", 0.1667, 1.0, 0.0671], ["C", 0.3333, 0.3333, 0.0671], ["C", 0.5, 0.6667, 0.0671], ["C", 0.5, 0.1667, 0.0671], ["C", 0.6667, 0.5, 0.0671], ["C", 0.8333, 0.8333, 0.0671], ["C", 0.6667, 1.0, 0.0671], ["C", 0.8333, 0.3333, 0.0671], ["C", 0.0, 0.6667, 0.0671], ["C", 0.0, 0.1667, 0.0671], ["Si", 0.1667, 0.5, 0.1076], ["Si", 0.3333, 0.8333, 0.1076], ["Si", 0.1667, 1.0, 0.1076], ["Si", 0.3333, 0.3333, 0.1076], ["Si", 0.5, 0.6667, 0.1076], ["Si", 0.5, 0.1667, 0.1076], ["Si", 0.6667, 0.5, 0.1076], ["Si", 0.8333, 0.8333, 0.1076], ["Si", 0.6667, 1.0, 0.1076], ["Si", 0.8333, 0.3333, 0.1076], ["Si", 0.0, 0.6667, 0.1076], ["Si", 0.0, 0.1667, 0.1076], ["C", 0.1667, 0.6667, 0.121], ["C", 0.3333, 0.0, 0.121], ["C", 0.1667, 0.1667, 0.121], ["C", 0.3333, 0.5, 0.121], ["C", 0.5, 0.8333, 0.121], ["C", 0.5, 0.3333, 0.121], ["C", 0.6667, 0.6667, 0.121], ["C", 0.8333, 0.0, 0.121], ["C", 0.6667, 0.1667, 0.121], ["C", 0.8333, 0.5, 0.121], ["C", 0.0, 0.8333, 0.121], ["C", 0.0, 0.3333, 0.121], ["Si", 0.1667, 0.6667, 0.1614], ["Si", 0.3333, 0.0, 0.1614], ["Si", 0.1667, 0.1667, 0.1614], ["Si", 0.3333, 0.5, 0.1614], ["Si", 0.5, 0.8333, 0.1614], ["Si", 0.5, 0.3333, 0.1614], ["Si", 0.6667, 0.6667, 0.1614], ["Si", 0.8333, 0.0, 0.1614], ["Si", 0.6667, 0.1667, 0.1614], ["Si", 0.8333, 0.5, 0.1614], ["Si", 0.0, 0.8333, 0.1614], ["Si", 0.0, 0.3333, 0.1614], ["C", 1.0, 0.5, 0.1747], ["C", 0.1667, 0.8333, 0.1747], ["C", 0.0, 0.0, 0.1747], ["C", 0.1667, 0.3333, 0.1747], ["C", 0.3333, 0.6667, 0.1747], ["C", 0.3333, 0.1667, 0.1747], ["C", 0.5, 0.5, 0.1747], ["C", 0.6667, 0.8333, 0.1747], ["C", 0.5, 1.0, 0.1747], ["C", 0.6667, 0.3333, 0.1747], ["C", 0.8333, 0.6667, 0.1747], ["C", 0.8333, 0.1667, 0.1747], ["Si", 1.0, 0.5, 0.2151], ["Si", 0.1667, 0.8333, 0.2151], ["Si", 0.0, 0.0, 0.2151], ["Si", 0.1667, 0.3333, 0.2151], ["Si", 0.3333, 0.6667, 0.2151], ["Si", 0.3333, 0.1667, 0.2151], ["Si", 0.5, 0.5, 0.2151], ["Si", 0.6667, 0.8333, 0.2151], ["Si", 0.5, 1.0, 0.2151], ["Si", 0.6667, 0.3333, 0.2151], ["Si", 0.8333, 0.6667, 0.2151], ["Si", 0.8333, 0.1667, 0.2151], ["C", 0.1667, 0.6667, 0.2286], ["C", 0.3333, 0.0, 0.2286], ["C", 0.1667, 0.1667, 0.2286], ["C", 0.3333, 0.5, 0.2286], ["C", 0.5, 0.8333, 0.2286], ["C", 0.5, 0.3333, 0.2286], ["C", 0.6667, 0.6667, 0.2286], ["C", 0.8333, 0.0, 0.2286], ["C", 0.6667, 0.1667, 0.2286], ["C", 0.8333, 0.5, 0.2286], ["C", 0.0, 0.8333, 0.2286], ["C", 0.0, 0.3333, 0.2286], ["H", 0.1667, 0.6667, 0.2515], ["H", 0.3333, 0.0, 0.2515], ["H", 0.1667, 0.1667, 0.2515], ["H", 0.3333, 0.5, 0.2515], ["H", 0.5, 0.8333, 0.2515], ["H", 0.5, 0.3333, 0.2515], ["H", 0.6667, 0.6667, 0.2515], ["H", 0.8333, 0.0, 0.2515], ["H", 0.6667, 0.1667, 0.2515], ["H", 0.8333, 0.5, 0.2515], ["H", 0.0, 0.8333, 0.2515], ["H", 0.0, 0.3333, 0.2515], ["Mg", 0.0033, 0.8222, 0.6354], ["O", 0.1468, 0.579, 0.8456], ["Mg", 0.8312, 0.3478, 0.9406], ["Y", 0.9348, 0.1974, 0.7745], ["Y", 0.7612, 0.0044, 0.7025], ["O", 0.6588, 0.5742, 0.726], ["O", 0.2422, 0.7743, 0.7337], ["O", 0.0151, 0.8274, 0.9184], ["O", 0.6842, 0.8373, 0.9641], ["O", 0.2415, 0.1653, 0.858], ["Y", 0.1676, 0.9667, 0.8824], ["O", 0.813, 0.3507, 0.6718], ["Mg", 0.2916, 0.3575, 0.8694], ["O", 0.6279, 0.1662, 0.9104], ["Y", 0.8436, 0.7292, 0.6994], ["Mg", 0.4896, 0.1598, 0.942], ["Mg", 0.3288, 0.4921, 0.6425], ["Mg", 0.6278, 0.0421, 0.8338], ["O", 0.4987, 0.2621, 0.7251], ["Mg", 0.5643, 0.4352, 0.8258], ["N", 0.0003, 0.9998, 0.6241], ["O", 0.1556, 0.2209, 0.7462], ["O", 0.0832, 0.2176, 0.8092], ["O", 0.4567, 0.5111, 0.8494], ["Y", 0.1399, 0.8871, 0.7636], ["Mg", 0.9963, 0.6597, 0.9421], ["O", 0.3513, 0.4074, 0.68], ["Mg", 0.7203, 0.3177, 0.8803], ["O", 0.1942, 0.9807, 0.8075], ["Y", 0.1601, 0.3826, 0.7132], ["Y", 0.5015, 0.6779, 0.8869], ["N", 0.0033, 0.1566, 0.6832], ["Mg", 0.096, 0.5185, 0.8853], ["Mg", 0.521, 0.3573, 0.6412], ["O", 0.1653, 0.8198, 0.966], ["O", 0.6899, 0.0448, 0.6651], ["Mg", 0.5042, 0.2563, 0.7661], ["N", 0.8329, 0.1787, 0.9614], ["Y", 0.2118, 0.7772, 0.8226], ["N", 0.6826, 0.635, 0.8062], ["Mg", 0.884, 0.7296, 0.8221], ["O", 0.7189, 0.3895, 0.7691], ["O", 0.9784, 0.3543, 0.7396], ["O", 0.6709, 0.3422, 0.6198], ["Mg", 0.5259, 0.9729, 0.7713], ["O", 0.7033, 0.0958, 0.793], ["N", 0.9558, 0.8574, 0.8567], ["Mg", 0.9471, 0.4923, 0.7632], ["O", 0.9496, 0.3771, 0.797], ["O", 0.4986, 0.0046, 0.9655], ["N", 0.6484, 0.777, 0.6822], ["Mg", 0.145, 0.1678, 0.6464], ["O", 0.153, 0.3138, 0.9653], ["Mg", 0.1603, 0.6673, 0.6432], ["O", 0.5674, 0.9531, 0.73], ["O", 0.6584, 0.3452, 0.9622], ["Mg", 0.4558, 0.9759, 0.8898], ["O", 0.0065, 0.9985, 0.9645], ["Mg", 0.1226, 0.4304, 0.8183], ["Mg", 0.7463, 0.3031, 0.8049], ["Mg", 0.9902, 0.1548, 0.9436], ["O", 0.9937, 0.5036, 0.9647], ["O", 0.8655, 0.0069, 0.9128], ["Y", 0.9869, 0.3408, 0.6525], ["O", 0.3639, 0.5863, 0.7285], ["Mg", 0.169, 0.9831, 0.9466], ["Y", 0.5129, 0.6849, 0.8174], ["Mg", 0.3879, 0.2615, 0.6934], ["O", 0.3648, 0.8581, 0.6786], ["O", 0.3974, 0.802, 0.7943], ["N", 0.8943, 0.4976, 0.9036], ["O", 0.8346, 0.6681, 0.9644], ["Mg", 0.6696, 0.666, 0.6425], ["O", 0.3209, 0.0055, 0.9182], ["Mg", 0.2632, 0.3126, 0.7838], ["Y", 0.322, 0.006, 0.6501], ["Mg", 0.8434, 0.8361, 0.9383], ["O", 0.9167, 0.5887, 0.726], ["O", 0.0093, 0.7229, 0.6712], ["O", 0.3299, 0.9458, 0.856], ["Y", 0.5169, 0.84, 0.6489], ["O", 0.3219, 0.6781, 0.9674], ["Y", 0.4127, 0.0291, 0.7157], ["Mg", 0.8342, 0.5105, 0.6438], ["O", 0.1628, 0.3337, 0.6226], ["Mg", 0.0932, 0.6591, 0.7024], ["O", 0.4194, 0.2906, 0.7996], ["O", 0.2906, 0.5076, 0.7922], ["Mg", 0.6619, 0.5276, 0.9428], ["N", 0.9976, 0.5039, 0.6225], ["O", 0.3927, 0.0426, 0.7615], ["O", 0.3304, 0.1582, 0.9652], ["Mg", 0.8151, 0.922, 0.873], ["O", 0.5113, 0.2073, 0.6702], ["N", 0.4998, 0.5126, 0.6227], ["Mg", 0.3809, 0.133, 0.8298], ["O", 0.3316, 0.1845, 0.6228], ["O", 0.1545, 0.5371, 0.6783], ["Mg", 0.3043, 0.6475, 0.764], ["Mg", 0.8368, 0.0155, 0.6399], ["O", 0.8315, 0.1754, 0.62], ["O", 0.8269, 0.6654, 0.6197], ["Mg", 0.513, 0.5763, 0.7027], ["Mg", 0.3397, 0.8395, 0.9441], ["O", 0.6796, 0.8395, 0.6199], ["Y", 0.772, 0.6187, 0.7658], ["N", 0.6187, 0.249, 0.8406], ["N", 0.0031, 0.6915, 0.789], ["N", 0.1838, 0.8403, 0.6212], ["Mg", 0.4039, 0.7652, 0.7115], ["O", 0.6904, 0.5262, 0.6705], ["O", 0.495, 0.4993, 0.9642], ["N", 0.4579, 0.8173, 0.9135], ["O", 0.5065, 0.0158, 0.6216], ["N", 0.2529, 0.4681, 0.8985], ["Mg", 0.665, 0.191, 0.6453], ["Mg", 0.0856, 0.0726, 0.7141], ["Y", 0.3096, 0.5039, 0.9431], ["Y", 0.7154, 0.398, 0.7072], ["O", 0.9569, 0.8902, 0.7349], ["O", 0.6926, 0.6634, 0.9097], ["N", 0.6174, 0.8656, 0.8533], ["Mg", 0.871, 0.679, 0.8901], ["Mg", 0.0874, 0.0565, 0.8287], ["O", 0.3313, 0.6646, 0.6226], ["Y", 0.6667, 0.992, 0.9336], ["O", 0.2356, 0.0586, 0.692]]}, "structure_after_r2scan": {"lattice_angstrom": [[9.228, 5.328, 0.0], [-9.228, 5.328, 0.0], [0.0, 0.0, 46.812]], "sites_fractional": [["Si", 0.9996, 0.501, 0.5867], ["Si", 0.1714, 0.8331, 0.5855], ["Si", 0.0012, 0.9987, 0.5873], ["Si", 0.1644, 0.3325, 0.5858], ["Si", 0.3306, 0.6642, 0.5859], ["Si", 0.3326, 0.1702, 0.5863], ["Si", 0.4993, 0.5027, 0.5869], ["Si", 0.6703, 0.8342, 0.5841], ["Si", 0.5005, 0.0036, 0.5855], ["Si", 0.6671, 0.3358, 0.5846], ["Si", 0.8317, 0.665, 0.584], ["Si", 0.834, 0.1694, 0.5846], ["C", 0.1678, 0.6658, 0.5718], ["C", 0.3354, 0.0045, 0.5724], ["C", 0.1661, 0.1671, 0.5728], ["C", 0.3314, 0.4994, 0.5726], ["C", 0.4997, 0.834, 0.5734], ["C", 0.4992, 0.3348, 0.5726], ["C", 0.6663, 0.6671, 0.5715], ["C", 0.8354, 0.0021, 0.5722], ["C", 0.6666, 0.168, 0.572], ["C", 0.8331, 0.5, 0.5715], ["C", 0.0011, 0.8328, 0.5724], ["C", 0.0005, 0.3344, 0.5721], ["Si", 0.1666, 0.6659, 0.5318], ["Si", 0.3339, 0.0012, 0.5319], ["Si", 0.1664, 0.1664, 0.5321], ["Si", 0.3325, 0.4996, 0.532], ["Si", 0.4994, 0.8332, 0.532], ["Si", 0.4995, 0.3335, 0.532], ["Si", 0.6664, 0.6662, 0.5314], ["Si", 0.8343, 0.0004, 0.5317], ["Si", 0.6664, 0.1668, 0.5315], ["Si", 0.8336, 0.5, 0.5315], ["Si", 0.0003, 0.8333, 0.532], ["Si", 0.0005, 0.3338, 0.5318], ["C", 0.1667, 0.5, 0.5183], ["C", 0.3333, 0.8333, 0.5183], ["C", 0.1667, 1.0, 0.5183], ["C", 0.3333, 0.3333, 0.5183], ["C", 0.5, 0.6667, 0.5183], ["C", 0.5, 0.1667, 0.5183], ["C", 0.6667, 0.5, 0.5183], ["C", 0.8333, 0.8333, 0.5183], ["C", 0.6667, 1.0, 0.5183], ["C", 0.8333, 0.3333, 0.5183], ["C", 0.0, 0.6667, 0.5183], ["C", 0.0, 0.1667, 0.5183], ["Si", 0.1667, 0.5, 0.4778], ["Si", 0.3333, 0.8333, 0.4778], ["Si", 0.1667, 1.0, 0.4778], ["Si", 0.3333, 0.3333, 0.4778], ["Si", 0.5, 0.6667, 0.4778], ["Si", 0.5, 0.1667, 0.4778], ["Si", 0.6667, 0.5, 0.4778], ["Si", 0.8333, 0.8333, 0.4778], ["Si", 0.6667, 1.0, 0.4778], ["Si", 0.8333, 0.3333, 0.4778], ["Si", 0.0, 0.6667, 0.4778], ["Si", 0.0, 0.1667, 0.4778], ["C", 0.1667, 0.6667, 0.4644], ["C", 0.3333, 0.0, 0.4644], ["C", 0.1667, 0.1667, 0.4644], ["C", 0.3333, 0.5, 0.4644], ["C", 0.5, 0.8333, 0.4644], ["C", 0.5, 0.3333, 0.4644], ["C", 0.6667, 0.6667, 0.4644], ["C", 0.8333, 0.0, 0.4644], ["C", 0.6667, 0.1667, 0.4644], ["C", 0.8333, 0.5, 0.4644], ["C", 0.0, 0.8333, 0.4644], ["C", 0.0, 0.3333, 0.4644], ["Si", 0.1667, 0.6667, 0.424], ["Si", 0.3333, 0.0, 0.424], ["Si", 0.1667, 0.1667, 0.424], ["Si", 0.3333, 0.5, 0.424], ["Si", 0.5, 0.8333, 0.424], ["Si", 0.5, 0.3333, 0.424], ["Si", 0.6667, 0.6667, 0.424], ["Si", 0.8333, 0.0, 0.424], ["Si", 0.6667, 0.1667, 0.424], ["Si", 0.8333, 0.5, 0.424], ["Si", 0.0, 0.8333, 0.424], ["Si", 0.0, 0.3333, 0.424], ["C", 1.0, 0.5, 0.4107], ["C", 0.1667, 0.8333, 0.4107], ["C", 0.0, 0.0, 0.4107], ["C", 0.1667, 0.3333, 0.4107], ["C", 0.3333, 0.6667, 0.4107], ["C", 0.3333, 0.1667, 0.4107], ["C", 0.5, 0.5, 0.4107], ["C", 0.6667, 0.8333, 0.4107], ["C", 0.5, 1.0, 0.4107], ["C", 0.6667, 0.3333, 0.4107], ["C", 0.8333, 0.6667, 0.4107], ["C", 0.8333, 0.1667, 0.4107], ["Si", 1.0, 0.5, 0.3703], ["Si", 0.1667, 0.8333, 0.3703], ["Si", 0.0, 0.0, 0.3703], ["Si", 0.1667, 0.3333, 0.3703], ["Si", 0.3333, 0.6667, 0.3703], ["Si", 0.3333, 0.1667, 0.3703], ["Si", 0.5, 0.5, 0.3703], ["Si", 0.6667, 0.8333, 0.3703], ["Si", 0.5, 1.0, 0.3703], ["Si", 0.6667, 0.3333, 0.3703], ["Si", 0.8333, 0.6667, 0.3703], ["Si", 0.8333, 0.1667, 0.3703], ["C", 0.1667, 0.6667, 0.3568], ["C", 0.3333, 0.0, 0.3568], ["C", 0.1667, 0.1667, 0.3568], ["C", 0.3333, 0.5, 0.3568], ["C", 0.5, 0.8333, 0.3568], ["C", 0.5, 0.3333, 0.3568], ["C", 0.6667, 0.6667, 0.3568], ["C", 0.8333, 0.0, 0.3568], ["C", 0.6667, 0.1667, 0.3568], ["C", 0.8333, 0.5, 0.3568], ["C", 0.0, 0.8333, 0.3568], ["C", 0.0, 0.3333, 0.3568], ["H", 0.1667, 0.6667, 0.3339], ["H", 0.3333, 0.0, 0.3339], ["H", 0.1667, 0.1667, 0.3339], ["H", 0.3333, 0.5, 0.3339], ["H", 0.5, 0.8333, 0.3339], ["H", 0.5, 0.3333, 0.3339], ["H", 0.6667, 0.6667, 0.3339], ["H", 0.8333, 0.0, 0.3339], ["H", 0.6667, 0.1667, 0.3339], ["H", 0.8333, 0.5, 0.3339], ["H", 0.0, 0.8333, 0.3339], ["H", 0.0, 0.3333, 0.3339], ["Si", 0.9997, 0.4983, 0.9997], ["Si", 0.1664, 0.8288, 0.0015], ["Si", 1.0, 0.999, 0.0002], ["Si", 0.1611, 0.3274, 0.0004], ["Si", 0.3312, 0.669, 0.0019], ["Si", 0.3326, 0.1654, 0.9997], ["Si", 0.4982, 0.4991, 0.9998], ["Si", 0.6702, 0.8331, 0.9991], ["Si", 0.5009, 0.0006, 0.0006], ["Si", 0.6646, 0.3346, 0.9987], ["Si", 0.8332, 0.6657, 0.0001], ["Si", 0.8327, 0.1689, 0.9973], ["C", 0.1637, 0.664, 0.0147], ["C", 0.3327, 0.9984, 0.0136], ["C", 0.1664, 0.1646, 0.0135], ["C", 0.3309, 0.4984, 0.0126], ["C", 0.5028, 0.8341, 0.0132], ["C", 0.4989, 0.3331, 0.0128], ["C", 0.6661, 0.6651, 0.013], ["C", 0.8342, 0.0014, 0.0127], ["C", 0.6664, 0.169, 0.0125], ["C", 0.832, 0.4987, 0.0128], ["C", 0.9996, 0.8321, 0.0132], ["C", 0.9985, 0.3324, 0.0133], ["Si", 0.1656, 0.6657, 0.0544], ["Si", 0.3332, 0.9998, 0.0539], ["Si", 0.1664, 0.1661, 0.0538], ["Si", 0.3327, 0.4993, 0.0536], ["Si", 0.5012, 0.8339, 0.0537], ["Si", 0.5, 0.3331, 0.0535], ["Si", 0.6666, 0.6664, 0.0536], ["Si", 0.8335, 0.0007, 0.0532], ["Si", 0.667, 0.1675, 0.0532], ["Si", 0.8327, 0.4992, 0.0535], ["Si", 0.9997, 0.8331, 0.0538], ["Si", 0.9993, 0.3329, 0.0535], ["C", 0.1667, 0.5, 0.0671], ["C", 0.3333, 0.8333, 0.0671], ["C", 0.1667, 1.0, 0.0671], ["C", 0.3333, 0.3333, 0.0671], ["C", 0.5, 0.6667, 0.0671], ["C", 0.5, 0.1667, 0.0671], ["C", 0.6667, 0.5, 0.0671], ["C", 0.8333, 0.8333, 0.0671], ["C", 0.6667, 1.0, 0.0671], ["C", 0.8333, 0.3333, 0.0671], ["C", 0.0, 0.6667, 0.0671], ["C", 0.0, 0.1667, 0.0671], ["Si", 0.1667, 0.5, 0.1076], ["Si", 0.3333, 0.8333, 0.1076], ["Si", 0.1667, 1.0, 0.1076], ["Si", 0.3333, 0.3333, 0.1076], ["Si", 0.5, 0.6667, 0.1076], ["Si", 0.5, 0.1667, 0.1076], ["Si", 0.6667, 0.5, 0.1076], ["Si", 0.8333, 0.8333, 0.1076], ["Si", 0.6667, 1.0, 0.1076], ["Si", 0.8333, 0.3333, 0.1076], ["Si", 0.0, 0.6667, 0.1076], ["Si", 0.0, 0.1667, 0.1076], ["C", 0.1667, 0.6667, 0.121], ["C", 0.3333, 0.0, 0.121], ["C", 0.1667, 0.1667, 0.121], ["C", 0.3333, 0.5, 0.121], ["C", 0.5, 0.8333, 0.121], ["C", 0.5, 0.3333, 0.121], ["C", 0.6667, 0.6667, 0.121], ["C", 0.8333, 0.0, 0.121], ["C", 0.6667, 0.1667, 0.121], ["C", 0.8333, 0.5, 0.121], ["C", 0.0, 0.8333, 0.121], ["C", 0.0, 0.3333, 0.121], ["Si", 0.1667, 0.6667, 0.1614], ["Si", 0.3333, 0.0, 0.1614], ["Si", 0.1667, 0.1667, 0.1614], ["Si", 0.3333, 0.5, 0.1614], ["Si", 0.5, 0.8333, 0.1614], ["Si", 0.5, 0.3333, 0.1614], ["Si", 0.6667, 0.6667, 0.1614], ["Si", 0.8333, 0.0, 0.1614], ["Si", 0.6667, 0.1667, 0.1614], ["Si", 0.8333, 0.5, 0.1614], ["Si", 0.0, 0.8333, 0.1614], ["Si", 0.0, 0.3333, 0.1614], ["C", 1.0, 0.5, 0.1747], ["C", 0.1667, 0.8333, 0.1747], ["C", 0.0, 0.0, 0.1747], ["C", 0.1667, 0.3333, 0.1747], ["C", 0.3333, 0.6667, 0.1747], ["C", 0.3333, 0.1667, 0.1747], ["C", 0.5, 0.5, 0.1747], ["C", 0.6667, 0.8333, 0.1747], ["C", 0.5, 1.0, 0.1747], ["C", 0.6667, 0.3333, 0.1747], ["C", 0.8333, 0.6667, 0.1747], ["C", 0.8333, 0.1667, 0.1747], ["Si", 1.0, 0.5, 0.2151], ["Si", 0.1667, 0.8333, 0.2151], ["Si", 0.0, 0.0, 0.2151], ["Si", 0.1667, 0.3333, 0.2151], ["Si", 0.3333, 0.6667, 0.2151], ["Si", 0.3333, 0.1667, 0.2151], ["Si", 0.5, 0.5, 0.2151], ["Si", 0.6667, 0.8333, 0.2151], ["Si", 0.5, 1.0, 0.2151], ["Si", 0.6667, 0.3333, 0.2151], ["Si", 0.8333, 0.6667, 0.2151], ["Si", 0.8333, 0.1667, 0.2151], ["C", 0.1667, 0.6667, 0.2286], ["C", 0.3333, 0.0, 0.2286], ["C", 0.1667, 0.1667, 0.2286], ["C", 0.3333, 0.5, 0.2286], ["C", 0.5, 0.8333, 0.2286], ["C", 0.5, 0.3333, 0.2286], ["C", 0.6667, 0.6667, 0.2286], ["C", 0.8333, 0.0, 0.2286], ["C", 0.6667, 0.1667, 0.2286], ["C", 0.8333, 0.5, 0.2286], ["C", 0.0, 0.8333, 0.2286], ["C", 0.0, 0.3333, 0.2286], ["H", 0.1667, 0.6667, 0.2515], ["H", 0.3333, 0.0, 0.2515], ["H", 0.1667, 0.1667, 0.2515], ["H", 0.3333, 0.5, 0.2515], ["H", 0.5, 0.8333, 0.2515], ["H", 0.5, 0.3333, 0.2515], ["H", 0.6667, 0.6667, 0.2515], ["H", 0.8333, 0.0, 0.2515], ["H", 0.6667, 0.1667, 0.2515], ["H", 0.8333, 0.5, 0.2515], ["H", 0.0, 0.8333, 0.2515], ["H", 0.0, 0.3333, 0.2515], ["Mg", 0.0027, 0.8164, 0.6351], ["O", 0.1508, 0.57, 0.8455], ["Mg", 0.8333, 0.3457, 0.9412], ["Y", 0.9382, 0.1876, 0.7742], ["Y", 0.7611, 0.9947, 0.7021], ["O", 0.6605, 0.5668, 0.7263], ["O", 0.2448, 0.7615, 0.7338], ["O", 0.0158, 0.8225, 0.9182], ["O", 0.6848, 0.8342, 0.9642], ["O", 0.2446, 0.1541, 0.8581], ["Y", 0.1696, 0.9541, 0.882], ["O", 0.813, 0.3454, 0.6716], ["Mg", 0.2934, 0.3459, 0.8694], ["O", 0.6272, 0.1592, 0.91], ["Y", 0.8446, 0.7217, 0.6995], ["Mg", 0.4911, 0.1563, 0.9421], ["Mg", 0.3269, 0.486, 0.6424], ["Mg", 0.6286, 0.0291, 0.8333], ["O", 0.4995, 0.2519, 0.7256], ["Mg", 0.5678, 0.4241, 0.826], ["N", 0.0007, 0.9949, 0.624], ["O", 0.158, 0.2134, 0.7463], ["O", 0.0845, 0.2067, 0.8094], ["O", 0.4598, 0.4993, 0.85], ["Y", 0.1441, 0.877, 0.7632], ["Mg", 0.9981, 0.6583, 0.9427], ["O", 0.3509, 0.3949, 0.6794], ["Mg", 0.7228, 0.3097, 0.8803], ["O", 0.1967, 0.9697, 0.8074], ["Y", 0.1588, 0.3724, 0.7126], ["Y", 0.5017, 0.671, 0.8869], ["N", 0.0057, 0.1488, 0.6833], ["Mg", 0.0984, 0.5103, 0.8853], ["Mg", 0.5183, 0.3525, 0.6417], ["O", 0.1658, 0.819, 0.966], ["O", 0.6898, 0.0399, 0.6655], ["Mg", 0.5065, 0.2456, 0.7665], ["N", 0.8318, 0.1743, 0.9611], ["Y", 0.2155, 0.7672, 0.8217], ["N", 0.6863, 0.6254, 0.8064], ["Mg", 0.8889, 0.7198, 0.8219], ["O", 0.721, 0.3789, 0.7691], ["O", 0.974, 0.3385, 0.7389], ["O", 0.6677, 0.3375, 0.62], ["Mg", 0.5311, 0.9631, 0.771], ["O", 0.7078, 0.0851, 0.7931], ["N", 0.958, 0.8473, 0.8565], ["Mg", 0.9483, 0.4812, 0.7625], ["O", 0.9546, 0.3688, 0.7964], ["O", 0.4988, 0.0009, 0.9652], ["N", 0.6464, 0.7695, 0.6819], ["Mg", 0.1466, 0.1644, 0.6456], ["O", 0.1546, 0.3154, 0.9651], ["Mg", 0.1598, 0.6614, 0.6429], ["O", 0.5709, 0.9434, 0.7298], ["O", 0.6593, 0.3429, 0.9621], ["Mg", 0.4579, 0.9703, 0.89], ["O", 0.0079, 0.9971, 0.9644], ["Mg", 0.1257, 0.4209, 0.8181], ["Mg", 0.7516, 0.2932, 0.8047], ["Mg", 0.9919, 0.1536, 0.9437], ["O", 0.9953, 0.5018, 0.9647], ["O", 0.865, 0.0011, 0.9125], ["Y", 0.986, 0.3353, 0.6518], ["O", 0.3659, 0.5749, 0.7279], ["Mg", 0.1706, 0.982, 0.9465], ["Y", 0.5147, 0.6724, 0.818], ["Mg", 0.3845, 0.2491, 0.6946], ["O", 0.365, 0.8499, 0.6785], ["O", 0.4038, 0.7921, 0.7941], ["N", 0.8965, 0.4912, 0.9032], ["O", 0.8355, 0.6663, 0.9644], ["Mg", 0.6692, 0.661, 0.6423], ["O", 0.3223, 0.0015, 0.9179], ["Mg", 0.2652, 0.3022, 0.7841], ["Y", 0.321, 0.9998, 0.65], ["Mg", 0.8454, 0.8333, 0.9388], ["O", 0.9184, 0.5794, 0.7257], ["O", 0.0084, 0.716, 0.6711], ["O", 0.3343, 0.9354, 0.8555], ["Y", 0.5172, 0.8355, 0.6479], ["O", 0.3217, 0.676, 0.9674], ["Y", 0.4149, 0.0185, 0.7157], ["Mg", 0.8319, 0.5045, 0.6435], ["O", 0.1614, 0.3292, 0.6222], ["Mg", 0.0955, 0.6521, 0.702], ["O", 0.4218, 0.2804, 0.7999], ["O", 0.2936, 0.4976, 0.7921], ["Mg", 0.6623, 0.525, 0.9434], ["N", 0.9958, 0.4988, 0.6225], ["O", 0.3968, 0.0321, 0.7619], ["O", 0.332, 0.1562, 0.9648], ["Mg", 0.8163, 0.91, 0.8732], ["O", 0.5099, 0.2014, 0.6705], ["N", 0.4986, 0.508, 0.6228], ["Mg", 0.3831, 0.1226, 0.8298], ["O", 0.3311, 0.1791, 0.6228], ["O", 0.1575, 0.5298, 0.6781], ["Mg", 0.3108, 0.6379, 0.7635], ["Mg", 0.8373, 0.0105, 0.6397], ["O", 0.8302, 0.1701, 0.6199], ["O", 0.8262, 0.6608, 0.6197], ["Mg", 0.515, 0.5653, 0.702], ["Mg", 0.3388, 0.8363, 0.9442], ["O", 0.6803, 0.8358, 0.6197], ["Y", 0.7757, 0.6095, 0.7657], ["N", 0.6223, 0.2386, 0.8404], ["N", 0.0073, 0.6814, 0.7887], ["N", 0.184, 0.8353, 0.6212], ["Mg", 0.4081, 0.755, 0.7108], ["O", 0.6902, 0.5213, 0.6709], ["O", 0.4954, 0.4987, 0.9642], ["N", 0.454, 0.8074, 0.9134], ["O", 0.5056, 0.0114, 0.6216], ["N", 0.251, 0.4547, 0.8984], ["Mg", 0.6637, 0.1857, 0.6451], ["Mg", 0.0851, 0.0627, 0.7145], ["Y", 0.3122, 0.5048, 0.9432], ["Y", 0.7145, 0.3899, 0.7069], ["O", 0.9572, 0.8808, 0.7357], ["O", 0.6931, 0.6578, 0.9096], ["N", 0.6209, 0.8542, 0.8529], ["Mg", 0.8712, 0.6717, 0.8904], ["Mg", 0.0907, 0.0462, 0.8287], ["O", 0.3302, 0.6594, 0.6224], ["Y", 0.6667, 0.9865, 0.9344], ["O", 0.2353, 0.0451, 0.6938]]}, "definitions": "The barrier for holes is the channel's valence edge less the insulator's, and that for electrons is the insulator's conduction edge less the channel's. By our own rule, the glass's valence edge passes over one filled level for every 20 anions, which in oxides usually puts it 0.2 to 0.7 eV under the highest, and with nitrogen can put it further. Its conduction edge passes over up to as many empty levels that are spread over fewer than ten atoms.", "run_times": ["r²SCAN and HSE06 on the channel's crystal (8 atoms): 8 s on 16 vCPUs (Intel Xeon).", "melt, quench and vibrations of the glass with PET-MAD, 6 runs (123 atoms): 876 to 2,279 s each on 4 vCPUs (AMD EPYC, Intel Xeon).", "r²SCAN relaxation of the glass in the DFT code, 6 runs (123 atoms): 94 to 448 s each on 16 vCPUs (AMD EPYC, Intel Xeon).", "levels of the glass in the DFT code, once with HSE06 and twice with dielectric-dependent PBE0, 6 runs (123 atoms): 321 to 802 s each on 16 vCPUs (AMD EPYC, Intel Xeon).", "melt and quench of the insulator on the channel with PET-MAD, 10 runs (295 atoms): 813 to 1,459 s each on 16 vCPUs (AMD EPYC, Intel Xeon).", "r²SCAN relaxation of the stack in the DFT code, 10 runs (391 atoms): 237 to 589 s each on 16 vCPUs (AMD EPYC, Intel Xeon)."]}